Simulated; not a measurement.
{"formula": "CrSi2", "space_group": "P6_222", "property": "relaxed structure and ground state", "method": {"name": "MS2", "program": "VASP 6.6.1", "in_general": "The crystal is relaxed with density functional theory in VASP, a plane-wave PAW code, using MS2, a meta-GGA functional, with spin. DFT starts from a learned potential's guess (PET-MAD or PET-OMat) where that lies near the starting structure, and from the starting structure too where the guess goes far. A few collinear magnetic orders are tried wherever a moment survives, and the relaxation keeps the starting symmetry unless such an order lowers it. All this is at 0 K, for perfectly ordered crystals, without zero-point energy, spin–orbit coupling, a Hubbard U or long-range dispersion forces. VASP gives the energies, forces and stresses, and our own optimiser moves the atoms and the cell, with the stress corrected for the finite cutoff. In our tests, runs on one structure settled in states up to 0.17 eV per atom apart, and volumes were up to 8% too small."}, "structure": {"cell": {"a": 4.378, "c": 6.294}, "sites": [["Cr", "3c", 0.5, 0, 0], ["Si", "6i", 0.1655, 0.331, 0]], "relaxed_in": "MS2", "starting_structure": "a measured one from the Crystallography Open Database", "before_relaxation": {"space_group": "P6_222", "cell": {"a": 4.422, "c": 6.351}, "sites": [["Cr", "3c", 0.5, 0, 0], ["Si", "6i", 0.1667, 0.3334, 0]]}}, "values": {"volume_Å3_per_atom": 11.61, "density_g_per_cm3": 5.16, "formation_energy_eV_per_atom": -0.168, "band_gap_eV": 0.81, "least_direct_gap_eV": 0.98, "magnetic_order": "none"}, "measured": ["Measured at an unlisted temperature: a = 4.422 Å and c = 6.351 Å (Arkiv foer Kemi, Mineralogi och Geologi, A 11, 1, 1934; COD 1010033). Cells that old were often given in kX units, and so may be 0.2% too short. The relaxed volume is 2.9% smaller. In the measured cell, the relaxed fractional coordinates put every atom within 0.01 Å of its measured place."], "notes_on_the_results": {"notes": ["Relaxed CrSi₂: space group P6_222, 9 atoms in the primitive cell, 11.61 Å³ per atom, 5.16 g/cm³", "Neighbours: Cr has 10 Si (4 at 2.45, 4 at 2.52 and 2 at 2.54 Å) and 4 Cr at 3.03 Å. Si has 5 Si (2 at 2.44, 1 at 2.51 and 2 at 2.54 Å) and 5 Cr (2 at 2.45, 2 at 2.52 and 1 at 2.54 Å).", "Formation energy: −0.168 eV per atom, from antiferromagnetic bcc Cr (space group Im-3m) and Si (space group Fd-3m).", "Magnetism: no moments survive from a start with parallel spins.", "Band gap (MS2): 0.81 eV, indirect, from L to M. The least direct gap is 0.98 eV, at L."]}, "run_times": {"this_calculation": ["VASP, MS2 single point, 2 runs (9 atoms): 2.6 min (245 k-points) and 2.9 min (75 k-points, spin-polarised, light settings) on 4 vCPUs (AMD EPYC).", "The learned potential PET-OMat, finite-difference Hessian to precondition DFT's relaxation, 2 runs (9 atoms): 10 s each on 4 vCPUs (AMD EPYC).", "VASP, MS2 relaxation (9 atoms, 75 k-points, 3 steps): 4.1 min on 4 vCPUs (AMD EPYC).", "VASP, MS2 relaxation (9 atoms, 245 k-points, 3 steps): 4.3 min on 16 vCPUs (AMD EPYC).", "VASP, MS2 single point with band energies (9 atoms, 245 k-points, bands at 140 k-points): 8.2 min on 4 vCPUs (Intel Xeon).", "Together these used 2.4 vCPU-hours."]}}